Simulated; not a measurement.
{"formula": "Sr6Os2ON6", "space_group": "R-3", "property": "relaxed structure and formation energy", "method": {"name": "r²SCAN", "program": "dft", "known_error": "On compounds other than oxides and halides in our tests, it missed measured formation enthalpies by 0.06 eV per atom and volumes by 1.6% on average. Its competing phases and elements may have used any of our builds. Put on one zero, their energies agreed within 0.13 meV per atom in nine of ten, but about one magnetic run in fifty ended in another state."}, "notes": ["A learned potential took the relaxation's first steps, and DFT finished it. No distortion of lower symmetry was looked for, except any that an order of spins or orbitals brings, so the crystal may be unstable against one.", "The values with spin–orbit coupling rest on a further run, with no atom moved and the spins started along c. All the others leave it out.", "The hull is built from a list of measured and predicted phases of these elements, in the same method. Most of those were relaxed by a learned potential and then loosely by DFT, which in a few left the potential's cell as it was.", "In our tests the cohesive energies of 22 transition metals missed by 0.4 eV per atom on average, and a compound carries its elements' errors in proportion.", "The formation energy is relative to fcc Sr (ferromagnetic in r²SCAN, unlike the real metal; the moments lower that metal by about 8 meV per Sr atom), hcp Os, O₂ molecules and N₂ molecules.", "Our list of phases has no other structure of this formula, so none was compared.", "The magnetic orders were compared without spin–orbit coupling, which is strong on Os, and can change which is lowest.", "r²SCAN can give a metal moments that are too large, or that the real one lacks, and can choose the wrong order."], "caution": "Some of these results are doubtful; see the notes after them.", "values": {"formation_energy_eV_per_atom": -1.029, "energy_above_hull_meV_per_atom": 0, "cohesive_energy_eV_per_atom": 4.93, "band_gap_eV": 0.0, "states_at_fermi_level_per_eV_per_atom": null, "unenhanced_sommerfeld_coefficient_mJ_per_K2_per_mol_of_atoms": null, "density_g_per_cm3": 6.04, "volume_Å3_per_atom": 18.45, "magnetic_order": "antiferromagnetic", "kind_of_order_is_decided_in_this_method": false, "net_moment_μB_per_formula_unit": 0.0, "formation_energy_with_spin_orbit_eV_per_atom": -1.026, "band_gap_with_spin_orbit_eV": 0.0, "states_at_fermi_level_with_spin_orbit_per_eV_per_atom": null, "dimensions_of_bonding": 3, "is_polar": false, "nearest_neighbours_Å": {"Os–N": 1.83, "Sr–O": 2.54}, "neighbours": {"Sr": "1 O at 2.54 Å and 5 N at 2.62 to 2.84 Å", "Os": "3 N at 1.83 Å [OsN₃ trigonal plane]", "O": "6 Sr at 2.54 Å", "N": "1 Os at 1.83 Å and 5 Sr at 2.62 to 2.84 Å"}, "shortest_distances_of_other_pairs_Å": {"Sr–Os": 3.24, "Sr–Sr": 3.42}, "lowest_mixture_of_other_formulas": [{"formula": "Sr8Os3N9", "space_group": "P2_1/c", "share_of_atoms": 0.762, "formation_energy_eV_per_atom": -0.726, "structure_is_by_analogy": true}, {"formula": "SrO", "space_group": "Fm-3m", "share_of_atoms": 0.133, "formation_energy_eV_per_atom": -2.976, "structure_is_from": "the Materials Project"}, {"formula": "Sr2OsN4", "space_group": "P2_1/m", "share_of_atoms": 0.1, "formation_energy_eV_per_atom": -0.621, "structure_is_from": "Alexandria"}, {"formula": "Os", "share_of_atoms": 0.005}], "energy_above_that_mixture_meV_per_atom": -16}, "structure": {"cell": {"a": 7.672, "c": 16.29}, "sites": [["Sr", "18f", 0.0185, 0.4314, 0.7475], ["Os", "6c", 0, 0, 0.2493], ["O", "3a", 0, 0, 0], ["N", "18f", 0.0118, 0.2438, 0.2482]], "relaxed_in": "r²SCAN", "before_relaxation": {"source": "a calculated one, made by putting other elements into a structure from the Materials Project or the Crystallography Open Database and relaxing it with the learned potential PET-OMat", "space_group": "R-3", "cell": {"a": 7.689, "c": 16.446}, "sites": [["Sr", "18f", 0.0201, 0.4319, 0.7479], ["Os", "6c", 0, 0, 0.2472], ["O", "3a", 0, 0, 0], ["N", "18f", 0.0186, 0.2491, 0.2458]]}}, "notes_on_the_results": {"notes": ["Through its 1 O and 5 N, Sr shares faces with 2 Sr, edges with 6 Sr and 1 Os, and corners with 7 Sr (Sr–N/O–Sr 101 to 180°) and 3 Os. Through its 3 N, Os shares edges with 3 Sr, and corners with 9 Sr.", "The relaxed crystal is itself among the listed phases, one built by analogy with a form of Ba₆Os₂ON₆.", "The magnetic order is undecided, since the lowest states are too close to rank with confidence.", "Its Fermi level lies below a gap of about 0.4 eV, with 2 holes between them for every 30 atoms.", "No value is given for the states at the Fermi level or the Sommerfeld coefficient, since the states vary too steeply with energy there for an average to describe them."]}, "run_times": {"relaxation_and_ground_state": ["The learned potential PET-MAD, first guess at the structure, which DFT may not use (15 atoms): 13 s on 4 vCPUs (AMD EPYC).", "r²SCAN single point, 3 runs (15 atoms): from 25 s (5×5×5 k-mesh, light settings) to 35 s (50 k-points, spin-polarised) on 4 vCPUs (Intel Xeon), summing to 93 s.", "r²SCAN single point, 18 runs (spin-polarised): from 6 s (15 atoms, 50 k-points, light settings) to 60 s (30 atoms, 108 k-points, light settings) on 16 vCPUs, summing to 6.8 min.", "r²SCAN relaxation, 9 runs (spin-polarised): from 18 s (30 atoms, 81 k-points, 4 steps) to 2.8 min (30 atoms, 224 k-points, 2 steps) on 16 vCPUs, summing to 11 min.", "r²SCAN single point with band energies (30 atoms, 196 k-points, bands at 68 k-points, spin-polarised): 65 s on 16 vCPUs (Intel Xeon).", "r²SCAN single point with density of states (30 atoms, 32 k-points, 256-point k-mesh for the density of states, spin-polarised): 24 s on 16 vCPUs (AMD EPYC).", "r²SCAN+SOC single point with density of states (30 atoms, 32 k-points, 256-point k-mesh for the density of states): 3.6 min on 16 vCPUs (Intel Xeon).", "Together these used 6.3 vCPU-hours."]}}